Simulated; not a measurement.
{"series": "Scattering at the faces of Zr4Al3 (space group P6/mmm), flat and bare", "what_changes": "the face", "about": "These values are gathered from the members' own records, and the series may have further members that aren't given here. A pair of members is compared in the methods that have both. The methods disagree on it if two put it in opposite orders, each by more than any stated margin, and it's otherwise too close to tell if one is within that margin. Signs are counted likewise. A percentage is null where the mean size is within the margin. Agreement between methods doesn't show that they're right.", "quantities": [{"quantity": "drift_lost", "methods_and_checks": ["Plane-wave PAW DFT in the DFT code gave the probabilities with which the face reflects each Bloch state at the Fermi level of a half-infinite crystal into each other one. Boltzmann's equation then gave what that costs a current along the face, with the crystal's own band velocities and one mean free path for all states. Nothing is fitted. Each face is flat, and was relaxed in r²SCAN in its smallest repeat. All methods share those structures. Faces and their endings were chosen by their geometry, and not by their energies. drift_lost is 0 for a face that keeps every electron's velocity along it, and 1 for a diffuse one, and it passes 1 where electrons are turned back. One minus it is the specularity that gives a thick film the same resistivity under Fuchs' boundary condition on this crystal's own Fermi surface. That isn't the one that the free-electron formula would fit, nor the share that keeps its wavevector. The added resistivity times the thickness is for one such face on a film that is much thicker than the mean free path, and doesn't depend on that path. Both are means over the current's directions in the face, unless one is named. A point defect's cross-section is the rise in drift_lost over the flat bare face's, times the area for each defect. The atoms are frozen. Left out are roughness on scales beyond the cell, any conduction by surface states or by a covering layer itself, collisions while an electron lingers at the face, and a thin film's own quantised bands. This method missed its lab check. The main method differed from 14 measured rises in resistivity of thin single-crystal films, of 6 elemental metals, by a factor of 1.8 on average (all too low), with a guessed roughness or cover and the other face diffuse. In the one magnet it was over fourfold too low. It differed from 12 measured effects of covering or roughening a face by a factor of 2.0 on average, and on differences between one metal's covers did hardly better than predicting none. Nearly all of those measurements are from one laboratory. No compound has a firm check. Earlier calculations of scattering at faces missed too. For adsorbates in eight small cells, a cutoff of 570 eV, a thicker slab and a denser self-consistent mesh each moved drift_lost by at most 1.5%, four times the summed k-points by at most 3% (but one bare face's by 7%), and a deeper and finer relaxation by at most 6%. Cells 1.5 times as wide moved it by at most 3% for four rough faces and by +13% for an oxidised one, and raised four lone adsorbates' cross-sections by 0 to 23%. A smearing of 0.2 eV can itself change a face's reflections. Quantum wave packets, in tight-binding models fitted to DFT, were run on wide unrelaxed films 4 to 10 nm thick, with a lifetime of 15 fs. Their rise over the bulk's resistivity was the following multiple of this model's for the same finite film: 1.07 to 1.4 for rough Cu(111) and Cu(100), 1.4 to 1.6 for rough Rh(111), 1.6 to 2.4 for rough Mo(100), 0.8 to 0.9 for flat Cu(111), 1.2 to 1.3 for flat Rh(111), and 1.6 to 1.9 for flat Mo(100). On flat Cu(100) they gave a rise of 2 to 4%, where this model gives under 0.5%."], "members": [{"member": "Zr4Al3(0001), ending in Al", "note": "Its values are averaged over the thermal window at 300 K, and aren't the Fermi level's alone. With one lifetime in place of one path, its drift_lost in r²SCAN is 0.23. Its own record has a doubt.", "r²SCAN": 0.18, "PBEsol": 0.196, "LAK": 0.165}, {"member": "Zr4Al3(10-10), ending in Zr that lies 0.79 Å above the next layer, of Al", "note": "Its values are averaged over the thermal window at 300 K, and aren't the Fermi level's alone. With one lifetime in place of one path, its drift_lost in r²SCAN is 0.19.", "r²SCAN": 0.206, "PBEsol": 0.161, "LAK": 0.246}], "agreement": {"margin": 0.02, "all methods": {"on_each_member's_sign": {"agree": 2, "disagree": 0}, "on_each_pair's_order": {"agree": 0, "disagree": 1}}, "PBEsol against r²SCAN": {"on_each_member's_sign": {"agree": 2, "disagree": 0}, "on_each_pair's_order": {"agree": 0, "disagree": 1}, "mean_difference": -0.0145, "mean_absolute_difference_as_percent_of_the_mean_size": 15.8, "mean_absolute_difference_in_changes_between_members_as_percent_of_their_mean_size": 234.6}, "LAK against r²SCAN": {"on_each_member's_sign": {"agree": 2, "disagree": 0}, "on_each_pair's_order": {"agree": 1, "disagree": 0}, "mean_difference": 0.0125, "mean_absolute_difference_as_percent_of_the_mean_size": 14.2, "mean_absolute_difference_in_changes_between_members_as_percent_of_their_mean_size": 211.5}}}, {"quantity": "one face's added resistivity times the film's thickness, in µΩ cm nm", "methods_and_checks": ["Plane-wave PAW DFT in the DFT code gave the probabilities with which the face reflects each Bloch state at the Fermi level of a half-infinite crystal into each other one. Boltzmann's equation then gave what that costs a current along the face, with the crystal's own band velocities and one mean free path for all states. Nothing is fitted. Each face is flat, and was relaxed in r²SCAN in its smallest repeat. All methods share those structures. Faces and their endings were chosen by their geometry, and not by their energies. drift_lost is 0 for a face that keeps every electron's velocity along it, and 1 for a diffuse one, and it passes 1 where electrons are turned back. One minus it is the specularity that gives a thick film the same resistivity under Fuchs' boundary condition on this crystal's own Fermi surface. That isn't the one that the free-electron formula would fit, nor the share that keeps its wavevector. The added resistivity times the thickness is for one such face on a film that is much thicker than the mean free path, and doesn't depend on that path. Both are means over the current's directions in the face, unless one is named. A point defect's cross-section is the rise in drift_lost over the flat bare face's, times the area for each defect. The atoms are frozen. Left out are roughness on scales beyond the cell, any conduction by surface states or by a covering layer itself, collisions while an electron lingers at the face, and a thin film's own quantised bands. This method missed its lab check. The main method differed from 14 measured rises in resistivity of thin single-crystal films, of 6 elemental metals, by a factor of 1.8 on average (all too low), with a guessed roughness or cover and the other face diffuse. In the one magnet it was over fourfold too low. It differed from 12 measured effects of covering or roughening a face by a factor of 2.0 on average, and on differences between one metal's covers did hardly better than predicting none. Nearly all of those measurements are from one laboratory. No compound has a firm check. Earlier calculations of scattering at faces missed too. For adsorbates in eight small cells, a cutoff of 570 eV, a thicker slab and a denser self-consistent mesh each moved drift_lost by at most 1.5%, four times the summed k-points by at most 3% (but one bare face's by 7%), and a deeper and finer relaxation by at most 6%. Cells 1.5 times as wide moved it by at most 3% for four rough faces and by +13% for an oxidised one, and raised four lone adsorbates' cross-sections by 0 to 23%. A smearing of 0.2 eV can itself change a face's reflections. Quantum wave packets, in tight-binding models fitted to DFT, were run on wide unrelaxed films 4 to 10 nm thick, with a lifetime of 15 fs. Their rise over the bulk's resistivity was the following multiple of this model's for the same finite film: 1.07 to 1.4 for rough Cu(111) and Cu(100), 1.4 to 1.6 for rough Rh(111), 1.6 to 2.4 for rough Mo(100), 0.8 to 0.9 for flat Cu(111), 1.2 to 1.3 for flat Rh(111), and 1.6 to 1.9 for flat Mo(100). On flat Cu(100) they gave a rise of 2 to 4%, where this model gives under 0.5%."], "members": [{"member": "Zr4Al3(0001), ending in Al", "note": "Its values are averaged over the thermal window at 300 K, and aren't the Fermi level's alone. With one lifetime in place of one path, its drift_lost in r²SCAN is 0.23. Its own record has a doubt.", "r²SCAN": 4.98, "PBEsol": 5.27, "LAK": 5.0}, {"member": "Zr4Al3(10-10), ending in Zr that lies 0.79 Å above the next layer, of Al", "note": "Its values are averaged over the thermal window at 300 K, and aren't the Fermi level's alone. With one lifetime in place of one path, its drift_lost in r²SCAN is 0.19.", "r²SCAN": 5.54, "PBEsol": 4.05, "LAK": 7.16}], "agreement": {"margin": 0.3, "all methods": {"on_each_member's_sign": {"agree": 2, "disagree": 0}, "on_each_pair's_order": {"agree": 0, "disagree": 1}}, "PBEsol against r²SCAN": {"on_each_member's_sign": {"agree": 2, "disagree": 0}, "on_each_pair's_order": {"agree": 0, "disagree": 1}, "mean_difference": -0.6, "mean_absolute_difference_as_percent_of_the_mean_size": 16.9, "mean_absolute_difference_in_changes_between_members_as_percent_of_their_mean_size": 317.9}, "LAK against r²SCAN": {"on_each_member's_sign": {"agree": 2, "disagree": 0}, "on_each_pair's_order": {"agree": 1, "disagree": 0}, "mean_difference": 0.82, "mean_absolute_difference_as_percent_of_the_mean_size": 15.6, "mean_absolute_difference_in_changes_between_members_as_percent_of_their_mean_size": 285.7}}}]}